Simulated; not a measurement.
{"formula": "InIrSe3", "space_group": "C2/m", "property": "spin–orbit splittings at the band edges", "method": {"name": "r²SCAN with spin–orbit coupling", "program": "dft", "known_error": "In our tests on 11 semiconductors with no atom heavier than tellurium, r²SCAN's split-off energies were typically 5% under the measured ones (in Carrier and Wei, arXiv:cond-mat/0403409), while its gaps are usually too narrow, and its spin splittings have had only one test against measurement (Sakano et al., arXiv:1205.3005)."}, "notes": ["The bands, and so the gap, were made self-consistent with spin–orbit coupling, with no atom moved.", "The crystal has an inversion, which with time reversal keeps every level twofold, so no band's spins are split.", "Coordinates of k are in the reciprocal axes of the conventional cell."], "caution": "The crystal's structure or ground state is in some doubt; see the notes after the results.", "structure": {"cell": {"a": 6.665, "b": 11.202, "c": 6.831, "beta": 110.91}, "sites": [["In", "2a", 0, 0, 0], ["In", "2d", 0, 0.5, 0.5], ["Ir", "4g", 0, 0.3363, 0], ["Se", "4i", 0.2924, 0, 0.7803], ["Se", "8j", 0.2378, 0.3239, 0.7879]], "relaxed_in": "r²SCAN+rVV10", "starting_structure": "a calculated one from the Alexandria database"}, "values": {"r²SCAN_gap_without_the_coupling_eV": 0.36, "r²SCAN_gap_with_the_coupling_eV": 0.36, "valence_top_at": "near k = (0.65, 0, −0.59)", "conduction_bottom_at": "near k = (0.56, 0, −0.39)", "valence_spin_splitting_meV": 0, "valence_spin_splitting_coefficient_α_eV_Å": 0, "conduction_spin_splitting_meV": 0, "conduction_spin_splitting_coefficient_α_eV_Å": 0}, "ground_state": {"method": "r²SCAN+rVV10", "program": "dft", "energy_above_hull_meV_per_atom": 58, "magnetic_order": "none"}, "notes_on_the_results": {"notes": ["Without the coupling, neither edge is a threefold level that lies clear of the other bands, so no split-off energy is given.", "The remaining notes are on the crystal's structure and ground state.", "In r²SCAN+rVV10, a gap as narrow as this crystal's is often half the real one, or less."]}, "run_times": {"this_property": ["r²SCAN single point, 2 runs (10 atoms): 7 s (36 k-points) and 16 s (180 k-points) on 4 vCPUs (AMD EPYC).", "r²SCAN single point with band energies (10 atoms, 100 k-points, bands at 152 k-points): 13 s on 16 vCPUs (AMD EPYC).", "r²SCAN single point with band energies, 2 runs (10 atoms, 100 k-points): 17 s (bands at 30 k-points) and 17 s (bands at 40 k-points) on 4 vCPUs (AMD EPYC).", "r²SCAN+SOC single point with band energies (10 atoms, 4×4×4 k-mesh, with a search for the band edges over many further k-points): 17 s on 16 vCPUs (AMD EPYC).", "Together these used 12 vCPU-minutes."]}}